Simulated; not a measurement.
{"formula": "Ba3Sc2O5S", "space_group": "P4/mmm", "property": "barrier to an ion's migration", "of": {"ion": "Ba", "charge": 2, "mechanism": "interstitial", "path": "the easiest"}, "method": {"name": "HSE06 in a supercell, on paths from nudged elastic bands in the learned potential PET-OMat", "program": "The DFT code, with UPET 0.3.1 and ASE 3.30 for the paths", "known_error": "In our tests on 21 barriers of charged defects in insulators, nearly all of them vacancies, HSE06 missed the measured one by 0.16 eV on average and was too low in 17, where r²SCAN missed by 0.13 eV."}, "notes": ["The barrier is the least energy, above the lowest form of one isolated interstitial, at which the hops that were found join into an endless path. The energy to make the interstitial, its binding to other defects, and zero-point motion are left out.", "The potential's own figures and the hops' lengths come from structures that the learned potential PET-OMat relaxed and DFT didn't. The potential was trained on PBE, and has no notion of charge.", "HSE06 samples the supercell's whole zone with one special k-point.", "Within one search, any second potential only recalculates the energies, with no atom moved, and its figures aren't given here.", "An element's sites are numbered in the order in which the structure lists them.", "The search follows a limited number of forms and hops, and can miss a lower path.", "Fixed settings of the search for hops, unless a run says otherwise: BFGS relaxes the defect's forms to 0.015 eV/Å or for 150 steps, whichever comes first. Each hop is first relaxed halfway along, in up to 5 of the roomiest ways past the atoms in between. Only hops that may bear on a barrier, and a few more, get a band, by one of those ways. Another way gets one only if its middle lies below that band's top, so a lower way can be missed. A band starts with 5 to 9 images between its ends, and has springs of 1 eV/Å² and the improved tangent. FIRE moves it to 0.3 eV/Å or for 25 steps, and then, with its top image climbing and looser limits for the others, to 0.04 eV/Å or for 80 steps. A band that passes a resting place is split there. A top image that hasn't settled is then moved on its own, by BFGS. A hop is given up if its ends relax to other places, if over 0.12 eV/Å is left on its top image, or if an atom jumps over 2.2 Å between images. In a larger cell BFGS relaxes each form and saddle to 0.01 eV/Å or for 110 steps, with a saddle kept from moving along its unstable mode, or along its band if none is found. It counts as lost there if its fastest atom's distance to one of its 4 nearest neighbours changes by over 0.3 Å. Any band still running 120 minutes into the search is stopped, and so is any relaxation at 180 minutes.", "Fixed settings of the denser bands in PET-OMat: up to 12 hops that still have no saddle, and may decide the easiest path or the barrier that was asked for, get such bands from two starts, and keep the lower. Those have 7 to 35 images between their ends, whatever number the run has set, and springs of 5 eV/Å². FIRE moves them whole for up to 250 steps, and only then do their top images climb, by BFGS. They are given up 220 minutes into the search, and in this potential the search's other two limits on time are 180 minutes longer than usual.", "Fixed settings of DFT's correction of a hop: it takes up to 10 quasi-Newton steps, which start from the potential's force constants and move no atom over 0.2 Å. They end once the next is predicted to change the energy by under 0.02 eV, or 0.06 after the last that is allowed, and that change is added. A saddle whose first forces reach 0.15 eV/Å (rms) is also tested by a step off it, if any step is left. HSE06 takes its own such steps after the semilocal functional's, from that one's geometry and force constants wherever it has settled the cell.", "The remaining notes are on the crystal's structure and ground state.", "The gap in r²SCAN is typically 20 to 30% too narrow, by our tests."], "values": {"barrier_eV": 0.18, "path_crosses_the_crystal": "in the ab plane", "hops_calculated_in_DFT": [{"between": "two like forms of the interstitial", "atoms_move_by_Å": [2.0, 1.53, 1.53], "saddle_above_the_lowest_form_eV": 0.18}, {"between": "two like forms of the interstitial", "atoms_move_by_Å": [2.85, 1.55, 1.53], "saddle_above_the_lowest_form_eV": 0.23}], "neighbours_of_the_ion_that_moves_farthest": {"at_the_limiting_saddle": "3 O at 2.59 to 2.77 Å and 2 S at 2.69 to 3.11 Å", "nearest_other_atom_there": "Sc at 2.73 Å", "nearest_O_there_had_they_not_moved": "2.43 to 3.05 Å"}, "by_the_learned_potential_alone": {"barrier_without_size_correction_eV": 0.29, "energies_along_the_limiting_hop_without_size_correction_eV": [0.0, 0.13, 0.27, 0.29, 0.25, 0.11, 0.0], "limiting_hop_bows_by_Å": 0.0}}, "structure": {"cell": {"a": 4.145, "c": 11.433}, "sites": [["Ba", "1a", 0, 0, 0], ["Ba", "2g", 0, 0, 0.3479], ["Sc", "2h", 0.5, 0.5, 0.1733], ["O", "1c", 0.5, 0.5, 0], ["O", "4i", 0, 0.5, 0.1979], ["S", "1d", 0.5, 0.5, 0.5]], "relaxed_in": "r²SCAN", "starting_structure": "a calculated one, made by putting other elements into a structure from the Materials Project or the Crystallography Open Database and relaxing it with the learned potential PET-OMat"}, "ground_state": {"method": "r²SCAN", "program": "dft", "energy_above_hull_meV_per_atom": 0, "magnetic_order": "none"}, "notes_on_the_results": {"notes": ["The supercell has 88 atoms and repeats every 11.7 Å, with the crystal's lattice held. The interstitial is made by adding Ba²⁺, against a uniform background charge, so no polaron goes with it. The lattice is r²SCAN's, and HSE06's own could give another barrier. PET-MAD was tried first, but didn't reach the saddle of a hop that might decide the barrier. The potential has no notion of charge, so its own energies may be those of another charge.", "As the potential relaxes it in this supercell, without DFT, the interstitial is a pair of Ba atoms 3.01 Å apart, in place of one on a site of Ba2.", "The barrier isn't corrected for the strain between the defect and its periodic copies, which is often worth 0.1 eV. The potential's correction, from a cell of 176 atoms (14.1 Å), wasn't applied, since not every form and saddle could be followed into that cell. By a sum over point charges, the charge's interaction with its copies makes the barrier too low by about 0.4 eV divided by the static permittivity, which wasn't calculated.", "For comparison, r²SCAN by the DFT code puts the limiting saddle 0.12 eV above the same form of the interstitial, in the same supercell, where HSE06 has 0.18.", "On the interstitial as r²SCAN had relaxed it, HSE06 found forces of 0.07 eV/Å (rms), and took 1 step, which moved atoms by up to 0.04 Å. On the saddle as r²SCAN had relaxed it, HSE06 found forces of 0.08 eV/Å (rms), and took 1 step, which moved atoms by up to 0.12 Å.", "Of 7 candidate hops, the potential has a finished band for 3. With no correction for the cell's size, it has the limiting hop's top at 0.29 eV. The lowest hop that this calculation left to the potential is one in which the interstitial only turns in place, 2 atoms moving by 2.14 and 2.12 Å, with its top at 0.63 eV. Those with no finished band include one in which 3 atoms move, by 2.93, 1.55 and 1.53 Å, whose roughly relaxed middle lies at 0.78 eV.", "HSE06's barrier was sought only for the easiest path. In the semilocal functional, the easiest path takes 0.12 eV, and joining hops into one network in all three directions takes 2.70 eV, by a calculation that rests partly on structures which only the potential PET-MAD relaxed. As the potential PET-MAD relaxes it, the path of the 2.70 eV hop bows 2.2 Å, so there may be other ways between its ends, which weren't followed."]}, "run_times": {"this_property": ["HSE06 single point, 7 runs: from 9 s (11 atoms, 16 k-points) to 96 s (89 atoms, 1 k-point, charged cell) on 16 vCPUs (AMD EPYC), summing to 7.5 min.", "r²SCAN single point, 7 runs: from 5 s (11 atoms, 16 k-points) to 39 s (89 atoms, 1 k-point, charged cell) on 4 vCPUs, summing to 3.5 min.", "The learned potential PET-MAD, relaxations and nudged elastic bands for an interstitial's hops, then single points of the smaller cell in PET-OMat (89 atoms, at least 16 paths, minima and saddles relaxed again with 177 atoms): 2.7 h on 16 vCPUs (AMD EPYC).", "The learned potential PET-OMat, relaxations and nudged elastic bands for an interstitial's hops, then single points of the smaller cell in PET-MAD (89 atoms, at least 3 paths, minima and saddles relaxed again with 177 atoms): 3.4 min on 16 vCPUs (AMD EPYC).", "The learned potential PET-OMat, finite-difference Hessian to precondition DFT's steps, 3 runs (89 atoms): 53 to 78 s each on 4 vCPUs (AMD EPYC), summing to 3.4 min.", "Together these used 47 vCPU-hours."]}}